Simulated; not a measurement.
{"formula": "Sr2MnMoO6", "space_group": "P2_1/c", "property": "Raman spectrum", "method": {"name": "harmonic modes at Γ, from force constants by displacements in r²SCAN+U, and Raman tensors by perturbation theory in PBEsol, with Placzek's formula for a powder's areas at 532 nm and 300 K, off resonance", "program": "The DFT code, with our own scripts for the modes, their symmetries and their areas", "known_error": "In our tests on 11 magnets with a gap, ten of them with a U, half of 62 measured Raman lines were met within 1.2%, and nine in ten within 3.8%."}, "notes": ["Strongest means of largest area. Widths aren't calculated, and a narrow line may stand taller.", "At third order the DFT code takes a magnet only in a GGA without a U, whose gap is usually far too narrow, and the response may then be several times too large. So the lines' areas, the permittivity and any longitudinal frequency are unsettled, and nothing that rests on them counts as a value.", "Only a few kinds of bond are examined in naming a mode's motion, so it may also stretch others.", "Scattering by magnons is left out.", "The remaining notes are on the crystal's structure and ground state.", "In our tests on oxides of divalent Mn or Ni, the gap in r²SCAN with a U was mostly too narrow, by up to 1.8 eV.", "r²SCAN+U can choose the wrong magnetic order, or give one to a crystal that really has none."], "caution": "Some of these results are doubtful; see the notes after them.", "values": {"lines_allowed_by_symmetry": 24, "strongest_line_cm-1": null, "strongest_line_percent_of_area": null, "strongest_line_efficiency_1e-9_per_cm_per_sr": null, "total_efficiency_1e-9_per_cm_per_sr": null, "lines": [{"frequency_cm-1": 91, "symmetry": "Ag", "area_percent_of_strongest": null, "kinetic_energy_and_motion": "Sr 74%, O 26%"}, {"frequency_cm-1": 108, "symmetry": "Bg", "area_percent_of_strongest": null, "kinetic_energy_and_motion": "Sr 73%, O 27%"}, {"frequency_cm-1": 110, "symmetry": "Ag", "area_percent_of_strongest": null, "kinetic_energy_and_motion": "O 50%, Sr 50%"}, {"frequency_cm-1": 122, "symmetry": "Bg", "area_percent_of_strongest": null, "kinetic_energy_and_motion": "O 67%, Sr 33%"}, {"frequency_cm-1": 131, "symmetry": "Bg", "area_percent_of_strongest": null, "kinetic_energy_and_motion": "O 73%, Sr 27%"}, {"frequency_cm-1": 136, "symmetry": "Ag", "area_percent_of_strongest": null, "kinetic_energy_and_motion": "Sr 96%"}, {"frequency_cm-1": 145, "symmetry": "Bg", "area_percent_of_strongest": null, "kinetic_energy_and_motion": "Sr 77%, O 23%"}, {"frequency_cm-1": 166, "symmetry": "Bg", "area_percent_of_strongest": null, "kinetic_energy_and_motion": "Sr 77%, O 23%"}, {"frequency_cm-1": 167, "symmetry": "Ag", "area_percent_of_strongest": null, "kinetic_energy_and_motion": "Sr 70%, O 30%"}, {"frequency_cm-1": 212, "symmetry": "Ag", "area_percent_of_strongest": null, "kinetic_energy_and_motion": "O 96%"}, {"frequency_cm-1": 237, "symmetry": "Ag", "area_percent_of_strongest": null, "kinetic_energy_and_motion": "O 94%"}, {"frequency_cm-1": 256, "symmetry": "Bg", "area_percent_of_strongest": null, "kinetic_energy_and_motion": "O 89%"}, {"frequency_cm-1": 380, "symmetry": "Ag", "area_percent_of_strongest": null, "kinetic_energy_and_motion": "O 100%"}, {"frequency_cm-1": 404, "symmetry": "Bg", "area_percent_of_strongest": null, "kinetic_energy_and_motion": "O 99%"}, {"frequency_cm-1": 427, "symmetry": "Bg", "area_percent_of_strongest": null, "kinetic_energy_and_motion": "O 100%"}, {"frequency_cm-1": 436, "symmetry": "Ag", "area_percent_of_strongest": null, "kinetic_energy_and_motion": "O 100%"}, {"frequency_cm-1": 442, "symmetry": "Ag", "area_percent_of_strongest": null, "kinetic_energy_and_motion": "O 100%"}, {"frequency_cm-1": 461, "symmetry": "Bg", "area_percent_of_strongest": null, "kinetic_energy_and_motion": "O 100%"}, {"frequency_cm-1": 523, "symmetry": "Ag", "area_percent_of_strongest": null, "kinetic_energy_and_motion": "O 100%; stretches Mo–O"}, {"frequency_cm-1": 527, "symmetry": "Bg", "area_percent_of_strongest": null, "kinetic_energy_and_motion": "O 100%; stretches Mo–O"}, {"frequency_cm-1": 527, "symmetry": "Ag", "area_percent_of_strongest": null, "kinetic_energy_and_motion": "O 100%; stretches Mo–O"}, {"frequency_cm-1": 672, "symmetry": "Bg", "area_percent_of_strongest": null, "kinetic_energy_and_motion": "O 99%; stretches Mo–O"}, {"frequency_cm-1": 751, "symmetry": "Bg", "area_percent_of_strongest": null, "kinetic_energy_and_motion": "O 100%; stretches Mo–O"}, {"frequency_cm-1": 764, "symmetry": "Ag", "area_percent_of_strongest": null, "kinetic_energy_and_motion": "O 100%; stretches Mo–O"}], "optical_modes_by_where_symmetry_allows_them": {"Raman": "12Ag + 12Bg", "infrared": "17Au + 16Bu"}, "mean_electronic_permittivity_in_PBEsol": null}, "structure": {"cell": {"a": 5.662, "b": 5.676, "c": 9.788, "beta": 125.23}, "sites": [["Sr", "4e", 0.2543, 0.0281, 0.7495], ["Mn", "2a", 0, 0, 0], ["Mo", "2d", 0.5, 0, 0.5], ["O", "4e", 0.2011, 0.0128, 0.2642], ["O", "4e", 0.2655, 0.7047, 0.0321], ["O", "4e", 0.3317, 0.2317, 0.034]], "relaxed_in": "r²SCAN+U (U = 1.7 eV on Mn and 2.7 eV on Mo)", "starting_structure": "a measured one from the Crystallography Open Database"}, "ground_state": {"method": "r²SCAN+U", "program": "dft", "energy_above_hull_meV_per_atom": 0, "magnetic_order": "antiferromagnetic"}, "notes_on_the_results": {"notes": ["By the unsettled areas, the line of largest area, at 764 cm⁻¹ and of symmetry Ag, has an efficiency of 234361 × 10⁻⁹ per cm and steradian, and 76% of the area of all the lines. Together, they have 308955 × 10⁻⁹ per cm and steradian.", "In the vibration at 764 cm⁻¹, with the largest move of an atom taken as 0.1 Å, the first-order changes of length include +0.10 Å for Mo–O (1.92 Å long), −0.10 to −0.09 Å for Mn–O (2.14 to 2.16 Å long) and −0.02 to 0.00 Å for Sr–O (2.51 to 2.81 Å long, and changing most at 2.54).", "For the three strongest lines by the unsettled areas, the sites with at least 15% of the kinetic energy are: O1 (34%), O2 (34%) and O3 (32%) in the Ag line at 764 cm⁻¹; O3 (52%) and O2 (48%) in the Bg line at 527 cm⁻¹; O3 (58%) and O1 (41%) in the Ag line at 523 cm⁻¹. An element's sites are numbered in the structure's order.", "With a least direct gap of only 0.37 eV in PBEsol, the Raman strengths are rough, and in our test a gap of 1.2 eV gave ZnO the wrong strongest line. They grow fast as a gap narrows, so any error in the gap shows in them, and a laser of 2.33 eV that is near the real gap, or above it, gives other strengths, by resonance.", "A separate calculation of its harmonic spectrum, by frozen waves, found no imaginary mode at its own wavevectors."]}, "run_times": {"this_property": ["r²SCAN+U finite-difference Γ-point phonons with their ground state (40 atoms, 48 k-points, spin-polarised): 64 min on 16 vCPUs (AMD EPYC).", "PBEsol single point (40 atoms, 16 k-points, spin-polarised): 62 s on 4 vCPUs (Intel Xeon).", "PBEsol single point (40 atoms, 80 k-points, spin-polarised): 20 s on 16 vCPUs (AMD EPYC).", "PBEsol DFPT Raman tensors and χ⁽²⁾ with their ground state (40 atoms, 36 k-points, 288-point k-mesh for the field's response in a reduced basis, spin-polarised): 3.2 h on 32 vCPUs (Intel Xeon).", "PBEsol single point with band energies, 4 runs (40 atoms, 80 k-points, spin-polarised): from 19 s (bands at 10 k-points) to 64 s (bands at 108 k-points) on 16 vCPUs, summing to 2.9 min.", "Together these used 120 vCPU-hours."]}}